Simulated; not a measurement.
{"formula": "CuGaI2Br2", "space_group": "C2", "property": "electric field gradients and quadrupole couplings", "method": {"name": "r²SCAN+rVV10", "program": "dft", "known_error": "In our tests on 74 crystals, 83 quadrupole couplings of various elements lay typically 10% from the measured ones, and within 25% four times in five, though small ones can be far off."}, "notes": ["The gradients are for atoms at rest. Vzz is the tensor's principal value of largest size. A coupling is the size of eQVzz/h, for the isotope's tabulated quadrupole moment Q (Stone, IAEA, INDC(NDS)-0833, 2021).", "Spin–orbit coupling is left out, which can move the gradients at and beside I. In our tests it moved some heavy elements' by next to nothing, and Bi's in Bi₂Se₃ by over half.", "The remaining notes are on the crystal's structure and ground state.", "r²SCAN binds monovalent Cu in halides too weakly against divalent Cu and the metal, by 0.3 to 0.5 eV for each Cu atom in our tests against measurement. So it makes the real CuCl, CuBr and CuI unstable, and halides with less Cu too stable.", "r²SCAN+rVV10 puts Cu's and Ag's filled d levels too high, so such a compound's gap is typically 1 to 2 eV too narrow, and can close."], "structure": {"cell": {"a": 8.427, "b": 10.915, "c": 5.868, "beta": 134.56}, "sites": [["Cu", "2a", 0, 0, 0], ["Ga", "2b", 0, 0.756, 0.5], ["I", "4c", 0.2461, 0.6256, 1.0069], ["Br", "4c", 0.2306, 0.8783, 0.4954]], "relaxed_in": "r²SCAN+rVV10", "starting_structure": "a calculated one from the Open Quantum Materials Database"}, "values": {"sites": {"Cu": {"Vzz_1e21_V_per_m2": 0.75, "asymmetry": 0.03, "Vzz_axis": "at 35° to its shortest bond (to Br)", "isotope": "63Cu", "quadrupole_coupling_size_MHz": 4.0, "highest_NQR_line_MHz": 2.0}, "Ga": {"Vzz_1e21_V_per_m2": -0.94, "asymmetry": 0.07, "isotope": "69Ga", "quadrupole_coupling_size_MHz": 3.9, "highest_NQR_line_MHz": 1.95}, "I": {"Vzz_1e21_V_per_m2": 54.4, "asymmetry": 0.62, "isotope": "127I", "quadrupole_coupling_size_MHz": 906, "highest_NQR_line_MHz": 255}, "Br": {"Vzz_1e21_V_per_m2": 34.4, "asymmetry": 0.6, "isotope": "79Br", "quadrupole_coupling_size_MHz": 257, "highest_NQR_line_MHz": 136}}}, "ground_state": {"method": "r²SCAN+rVV10", "program": "dft", "energy_above_hull_meV_per_atom": 4, "magnetic_order": "none"}, "notes_on_the_results": {"notes": ["By Löwdin's projections, Cu's d orbitals hold 9.89 electrons, and dxy + dx²−y² − (dxz + dyz)/2 − dz² is +0.01, with z along the axis of Vzz. These counts move charge from anions to cations, so they compare only between sites with like neighbours, and to about 0.03 electron. A positive imbalance makes Vzz more positive, but uneven p orbitals, which aren't counted, often outweigh it."]}, "run_times": {"this_property": ["r²SCAN+rVV10 single point with electric field gradients (6 atoms, 200 k-points): 40 s on 4 vCPUs (Intel Xeon).", "r²SCAN+rVV10 single point (6 atoms, 200 k-points): 54 s on 4 vCPUs (Intel Xeon).", "Together these used 6.3 vCPU-minutes."]}}